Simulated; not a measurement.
{"formula": "RbPuI6", "space_group": "C2/m", "property": "magnetic ground state among collinear orders", "method": {"name": "r²SCAN+rVV10", "program": "dft", "known_error": "On compounds of Ce, Yb and the actinides in our tests, it told rightly whether a magnet has a net moment or is an antiferromagnet in 29 of 41, and gave moments to 30 of 43 that have no magnetic order."}, "notes": ["The moments are spins alone, and a site's is that within a sphere whose radius is about 0.4 of its atom's shortest bond.", "A label such as I1 counts that element's sites, in the structure's order.", "The values with spin–orbit coupling rest on a further run, with no atom moved and the spins started along c. All the others leave it out. A small change in an actinide's spin doesn't show that the coupling matters little.", "A partly filled 5f shell has several states in r²SCAN, and a calculation can end in one that is up to 0.1 eV per atom above the lowest, with another gap and another ranking of the magnetic orders.", "The moments on plutonium are the spins alone, without the orbital moment, which opposes the spin and is usually as large or larger. The real moments on plutonium, and their order, may be quite different, or they may vanish.", "r²SCAN+rVV10 can give a metal moments that are too large, or that the real one lacks, and can choose the wrong order."], "caution": "Some of these results are doubtful; see the notes after them.", "values": {"magnetic_order": "antiferromagnetic", "kind_of_order_is_decided_in_this_method": true, "net_moment_μB_per_formula_unit": 0.0, "site_moments_μB": {"Pu": [4.36, -4.36], "I1": [0.08, -0.08], "I2": [0.16, -0.16]}, "with_spin_orbit": {"sizes_of_spin_moments_μB": {"Pu": 4.1, "I": 0.1}}, "without_it_on_the_same_k_points": {"sizes_of_spin_moments_μB": {"Pu": 4.36, "I": 0.13}}, "list_of_orders": [{"order": "the ground state's order (spins opposed in none of the Pu–Pu pairs at 7.12 Å and all at 7.21 Å)", "energy_meV_per_magnetic_atom": -6.6}, {"order": "spins opposed in none of the Pu–Pu pairs at 7.12 Å and half at 7.21 Å", "energy_meV_per_magnetic_atom": -6.0}, {"order": "spins opposed in all of the Pu–Pu pairs at 7.12 Å and 1/4 at 7.21 Å", "energy_meV_per_magnetic_atom": -2.1}, {"order": "parallel spins", "energy_meV_per_magnetic_atom": 0}]}, "structure": {"cell": {"a": 9.541, "b": 10.936, "c": 7.044, "beta": 102.9}, "sites": [["Rb", "2a", 0, 0, 0], ["Pu", "2d", 0, 0.5, 0.5], ["I", "4i", 0.2075, 0, 0.5775], ["I", "8j", 0.0928, 0.3054, 0.7953]], "relaxed_in": "r²SCAN+rVV10", "starting_structure": "a calculated one from the Alexandria database"}, "ground_state": {"method": "r²SCAN+rVV10", "program": "dft", "energy_above_hull_meV_per_atom": 122}, "notes_on_the_results": {"notes": ["By their coarse meshes of k-points, the list's energies can be several meV off.", "The crystal's relaxation moved far from the starting structure.", "Spins are parallel out to 7.04 Å, and opposed in all of the Pu–Pu pairs at 7.26 Å and in all at 9.34 Å. The spins form alternating (010) layers, 5.5 Å apart. With its spins parallel, the net moment is 3.31 μB per formula unit, which counts the spin outside the spheres too.", "This is the lowest state found from 11 collinear starts. The list's distances and energies, per Pu, are from rougher runs with fewer k-points, on the structure relaxed from parallel spins. With the two compared states relaxed and with the full k-points, this state lies 10.6 meV per Pu below parallel spins. The list leaves out further states, from +0.6 up.", "r²SCAN puts the filled 5f levels of plutonium too high and the empty ones too low, which can close a gap. Such salts are usually insulators, so the real crystal may well have a gap.", "Spin–orbit coupling takes the ground state's density of states at the Fermi level from 0.31 to 0.65 per eV per atom. So large a change may come from a sharp peak, and is then unreliable."]}}